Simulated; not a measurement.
{"film": "amorphous In–Ga oxide (In:Ga = 1:1)", "defect": "two H in an oxygen vacancy", "series": "Pairs of H in oxygen vacancies in amorphous In–Ga oxide (In:Ga = 1:1), from site to site", "method": "Plane-wave PAW DFT in our DFT code, at the one k-point (¼, ¼, ¼) and at the film's own fixed lattice. r²SCAN found the structures, with the middle of a smooth cutoff at 330 eV in the searches and then at 540 eV. HSE06, DD-PBE0 and HISS are single points at those structures, at 510 eV. DD-PBE0 has 1/ε∞ = 0.275 of exact exchange, by the film's calculated ε∞, and HISS is a double range-separated hybrid. An even number of electrons was relaxed without spin, and then tested for a lower magnetic state in r²SCAN, but in the hybrids only at saddles with a narrow gap. \"HSE06, relaxed\" is no single point, but has each structure converged again in HSE06. At each charge DFT relaxed starting structures about the site, and for a full shell that stayed there a learned potential proposed more. The lowest form at the site was taken, which needn't be the lowest in the cell. Where hops were searched, it then settled, step by step, into any lower minimum that it reaches with its electrons kept, either over less than 0.2 eV or, if that minimum is no hop away, by a way no higher than its lowest hop. Values are for the settled form unless they say otherwise. At charge 0 only forms with both H on metals were searched, and others may lie lower. At +2, which was searched less widely, the pair is H₂, or one H on metal with a hydroxyl near it. A formation energy has the Fermi level at the conduction edge, counts O from ½O₂ and H from ½H₂ at rest, and has Kumagai and Oba's correction for a charge's images. A level (q/q′) is the Fermi level at which those charges tie. Levels are counted from the same method's conduction edge in the perfect cell, with its atoms at rest, so a negative one is in the gap and a positive one in the band. That edge is at Γ, from a 2×2×2 mesh. Electrons that spread over more than a quarter of the atoms are the band's, and give no value. Atoms' shares and charges, lengths and harmonic wavenumbers are r²SCAN's. A free energy adds the ideal gas and three modes for each atom that comes or goes, and no other change in the film's vibrations or edges. To see whether the glass itself had relaxed, each full shell's form was undone, with any missing O put back in the best of up to 25 holes. A form one hop away wasn't, and may include such a gain. It's the end of one of the lowest few hops, and others may end lower. In, Ga and Zn count as bonded to O within 2.65, 2.35 and 2.5 Å, and to H within 2.45, 2.2 and 2.25. A bond to O is broken or made if it passes that by 0.15 Å on both sides. Coordinates are in Å from the O, the vacant site, the H or the middle of two H.", "film's_making": "The film is modelled by 8 cubic, periodic and stoichiometric cells of 180 atoms, with no surface and no hydrogen of their own. A learned potential cooled each from a melt, at 10 K/ps from 1,900 to 700 K, at no pressure. r²SCAN relaxed the cells to zero pressure, though a cube keeps a shear stress of about 1 GPa, and aged them: it put a vacancy (neutral, and +2) or a proton at each O, or a hydride beside each metal atom, relaxed, undid that and relaxed again, and kept any form that was over 0.04 eV lower with no O–O or metal–metal bond. A wider search can still find lower ones. A sputtered or ALD film isn't made so, and its structure may differ.", "known_errors": "At 34 sites r²SCAN's search was repeated with twice the effort and another seed. Of their 60 forms, 49 kept their energy within 0.05 eV. Seven came out lower, by up to 0.4 eV (about 30% of r²SCAN's gap), and four higher, by up to 0.75. Forms in five compositions were relaxed again in cells eight times as large, in r²SCAN at the lower cutoff and with no new search. Some bare vacancies then gave their electrons to the band, and fell by 0.4 to 1.5 eV (30% of r²SCAN's gap or more), so the small cell can hold forms that a film wouldn't. They were all three neutral ones whose filled level lay within 0.3 eV of the conduction edge, three of 13 from there to 0.7, and seven of nine at +1 within 0.6, but none of 13 deeper forms. With electrons kept at the defect, 39 levels moved by 0.05 eV (root mean square; 4% of that gap), and 81 formation energies by 0.06, but 20 others, in which more than five atoms move over 0.5 Å, by 0.18 (15%). At the same structures, 16 r²SCAN levels differed in VASP by 0.04 eV, and 40 formation energies by 0.07 (root mean squares; 3 and 5% of the gap). From each method's conduction edge, 29 levels lay on average 0.57 eV higher in r²SCAN than in the RPA with G₀W₀'s edge, and 0.40 higher in HSE06 (19 and 14% of G₀W₀'s gap). DD-PBE0's and HISS's differed from the RPA's by 2 and 5% of it (root mean squares), though their gaps are 17% wider.", "lab_check": "We found no measured thermodynamic level or formation energy of this defect in an amorphous film, so those and their trends with composition are unchecked. HSE06's gap of amorphous InGaZnO₄ is 21% under measured ones, and DD-PBE0's and HISS's are 8 to 9% over.", "cell": {"atoms": "In36 Ga36 O108", "side_Å": 13.2, "film's_density_g/cm³": 6.02}, "site": "cell 3, site 111 (InGa2), an O that was chosen at random, apart from its cell's others", "that_O_in_the_perfect_film": {"its_metals_(and_how_many_O_each_has)": "Ga at 1.84 Å (4 O), Ga at 1.84 Å (4 O), In at 2.18 Å (6 O)", "Bader_charge_e": -1.32, "electron's_potential_energy_over_the_mean_at_O_eV": -0.13}, "cell's_gap_eV": {"r²SCAN": 1.75, "HSE06": 2.8, "DD-PBE0": 3.75, "HISS": 3.79, "HSE06, relaxed": 2.83}, "calculated_static_permittivity_in_the_correction": 12.9, "charges": [{"charge": "+2", "starting_structures": "31, of which 1 went to another place or bonding", "hydrogen_is": "one H on metal and a hydroxyl", "hydrogen": [{"nearest_O_Å": 2.672, "its_metals": "Ga at 1.70 Å (3 O), Ga at 1.72 Å (3 O)", "other_H_Å": 2.6, "Bader_charge_e": -0.48}, {"nearest_O_Å": 0.971, "next_O_Å": 2.31, "between_those_O_Å": 3.25, "nearest_O's_metals": "Ga at 1.89 Å (4 O), In at 2.28 Å (6 O)", "other_H_Å": 2.6, "Bader_charge_e": 0.58}], "from_the_chosen_site_Å": 1.04, "film's_change": {"furthest_move": "O by 1.60 Å", "move_over_0.5_Å": "4 O and 5 In", "bonds_broken": "6 In–O and 2 Ga–O", "bonds_made": "4 In–O and 1 Ga–O"}, "atoms_within_3.5_Å_xyz": "H -1.10 0.07 -0.69; H 1.10 -0.07 0.69; O 1.34 0.87 0.58; Ga -1.58 -1.39 0.09; O -0.15 -1.98 1.05; Ga -0.60 0.65 -2.21; O 1.16 0.06 -2.13; Ga 2.31 1.14 -1.02; In -2.18 1.41 1.32; O -2.31 -0.63 1.66; O -0.59 1.64 2.58; O -0.15 2.42 -2.26; In 1.78 -1.86 -2.29", "H's_wavenumbers_cm⁻¹": [3647, 1672, 973, 865, 703, 627], "formation_energy_eV": {"r²SCAN": 3.21, "HSE06": 3.39, "DD-PBE0": 4.22, "HISS": 4.4, "HSE06, relaxed": 3.48}, "of_which_the_images'_correction_in_r²SCAN_eV": 0.44, "to_add_for_a_free_energy_eV": {"note": "Those two gases can't be in equilibrium together. In H₂, water sets a far lower potential for O, which wasn't calculated."}}, {"charge": "+1", "starting_structures": "2, of which 1 trapped their charge elsewhere in the film and 1 gave electrons to the conduction band", "no_form": "r²SCAN found none here, and the hybrids weren't tried."}, {"charge": "0", "starting_structures": "37", "hydrogen_is": "two H on metals", "hydrogen": [{"nearest_O_Å": 2.353, "its_metals": "Ga at 1.54 Å (3 O)", "other_H_Å": 2.21, "Bader_charge_e": -0.43}, {"nearest_O_Å": 2.519, "its_metals": "Ga at 1.64 Å (3 O), In at 2.02 Å (5 O)", "other_H_Å": 2.21, "Bader_charge_e": -0.49}], "from_the_chosen_site_Å": 0.47, "film's_change": {"furthest_move": "Ga by 0.28 Å"}, "atoms_within_3.5_Å_xyz": "H 0.24 -1.04 -0.28; H -0.24 1.04 0.28; Ga 0.11 0.95 -1.31; Ga -0.67 -1.79 0.71; O 1.88 0.27 -1.35; In -1.36 1.13 1.96; O -1.06 0.29 -2.55; O -1.52 -0.92 2.26; O -2.91 0.86 0.47; O 0.66 2.71 -1.49; O -1.90 -2.58 -0.38; O 0.41 -2.67 1.88; In 2.18 -1.67 -1.93; Ga 3.11 1.35 -0.38; O 2.38 2.33 1.02", "H's_wavenumbers_cm⁻¹": [2024, 1690, 948, 697, 586, 541], "formation_energy_eV": {"r²SCAN": 4.28, "HSE06": 4.18, "DD-PBE0": 4.2, "HISS": 4.39, "HSE06, relaxed": 4.18}, "to_add_for_a_free_energy_eV": {"for its H, against 0.05 bar of H₂": {"100 °C": 0.63, "250 °C": 0.87}, "note": "Those two gases can't be in equilibrium together. In H₂, water sets a far lower potential for O, which wasn't calculated."}}], "level_(+2/0)_from_the_conduction_edge_eV": {"r²SCAN": 0.54, "HSE06": 0.4, "DD-PBE0": -0.01, "HISS": -0.01, "HSE06, relaxed": 0.35}, "stable_charge_at_the_conduction_edge,_before_any_hop": {"r²SCAN": "+2", "HSE06": "+2", "DD-PBE0": "0", "HISS": "0", "HSE06, relaxed": "+2"}, "those_methods_agree_on_it": false, "formation_energy_of_this_site's_vacancy_with_no_H,_before_any_settling_elsewhere,_by_charge_eV": {"+2": {"r²SCAN": 3.59, "HSE06": 3.71, "DD-PBE0": 4.5, "HISS": 4.59, "HSE06, relaxed": 3.78}, "0": {"r²SCAN": 4.1, "HSE06": 3.99, "DD-PBE0": 4.06, "HISS": 4.52, "HSE06, relaxed": 4.0}}, "energy_of_filling_it_from_H₂,_for_each_H,_with_electrons_at_the_conduction_edge_eV": {"from charge 0 to 0": {"r²SCAN": 0.09, "HSE06": 0.1, "DD-PBE0": 0.07, "HISS": -0.07, "HSE06, relaxed": 0.09}, "from charge +2 to 0": {"r²SCAN": 0.35, "HSE06": 0.24, "DD-PBE0": -0.15, "HISS": -0.1, "HSE06, relaxed": 0.2}}, "note_on_the_runs": "A run of rough relaxations has up to four, with the time of all and the steps of the longest.", "run_times": ["rough r²SCAN relaxations of a search, in our DFT code, 29 runs (180 to 181 atoms): 62 to 696 s each on 8 vCPUs (AMD EPYC, Intel Xeon).", "relaxations with a learned potential, and not DFT, 2 runs (181 atoms): 7 to 8 s each on one shared H100.", "r²SCAN relaxation and single point, in our DFT code, 3 runs (180 to 181 atoms): 236 to 327 s each on 8 vCPUs (AMD EPYC, Intel Xeon).", "single points in HSE06, DD-PBE0, HISS, with the search for lower states, in our DFT code, 3 runs (180 to 181 atoms): 40 to 64 s each on one H200.", "HSE06 relaxation and single point, in our DFT code, 3 runs (180 to 181 atoms): 22 to 35 s each on one H200.", "r²SCAN force constants by finite differences, in our DFT code, 3 runs (180 to 181 atoms): 475 to 712 s each on 8 vCPUs (AMD EPYC, Intel Xeon).", "the molecule O₂ in each method, in our DFT code (2 atoms): 256 s on 8 vCPUs (AMD EPYC).", "the molecule H₂ in each method, in our DFT code (2 atoms): 149 s on 8 vCPUs (AMD EPYC).", "r²SCAN relaxation and single point, in our DFT code (180 atoms): 14 s on one H200.", "single points in r²SCAN, HSE06, DD-PBE0, HISS, with the search for lower states, in our DFT code (180 atoms): 140 s on one H200.", "single points in HSE06, with the search for lower states, in our DFT code (180 atoms): 39 s on one H200."]}